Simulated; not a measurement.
{"formula": "BaTiO3", "space_group": "P-3m1", "property": "lattice thermal conductivity", "of": {"temperature_K": 300}, "method": {"name": "harmonic phonons by finite displacements in r²SCAN", "program": "Our DFT code for the forces and phonopy 4.13 for the interpolation, with our own scripts for the force constants and sums", "known_error": "In our tests of r²SCAN, 11 of 136 crystals with a measured structure had an imaginary mode, and in 7 crystals whose lowest mode was at 20i to 73i cm⁻¹, VASP's lay within 9 cm⁻¹ of it."}, "notes": ["The remaining notes are on the crystal's structure and ground state.", "The crystal lies 35 meV per atom above another structure of this formula, a measured one (COD 9016624) in space group R3m.", "The gap in r²SCAN is typically 20 to 30% too narrow, by our tests."], "values": {"conductivity_W_per_m_K": null}, "structure": {"cell": {"a": 5.717, "c": 11.769}, "sites": [["Ba", "1a", 0, 0, 0], ["Ba", "2d", "1/3", "2/3", 0.2137], ["Ba", "2d", "1/3", "2/3", 0.5915], ["Ti", "1b", 0, 0, 0.5], ["Ti", "2c", 0, 0, 0.2771], ["Ti", "2d", "1/3", "2/3", 0.9069], ["O", "3e", 0.5, 0, 0], ["O", "6i", 0.1508, 0.8492, 0.3933], ["O", "6i", 0.168, 0.832, 0.807]], "relaxed_in": "r²SCAN", "starting_structure": "a calculated one from the Alexandria database"}, "ground_state": {"method": "r²SCAN", "program": "our DFT code", "energy_above_hull_meV_per_atom": 35, "magnetic_order": "none"}, "notes_on_the_results": {"notes": ["No conductivity was calculated, since the Boltzmann equation needs every phonon to be real.", "There are imaginary modes at 4 of the 4 wavevectors that were calculated. The lowest calculated mode is 162i cm⁻¹ at Γ. It has 60% of its kinetic energy on Ti and 38% on O, and moves the atoms mostly perpendicular to c. So the crystal would distort at 0 K, unless zero-point motion prevents it. Heat can make such a structure stable, which harmonic phonons can't show."]}, "run_times": {"this_property": ["Our DFT code, r²SCAN single point (25 atoms, 72 k-points): 28 s on 4 vCPUs (Intel Xeon).", "Our DFT code, r²SCAN single point, 82 runs: from 11 s (25 atoms, 72 k-points) to 2.1 min (50 atoms, 36 k-points) on 16 vCPUs, summing to 59 min.", "Our DFT code, r²SCAN DFPT permittivity and Born charges with their ground state (25 atoms, 75 k-points, further k-points of its own for the field's response): 33 s on 16 vCPUs (Intel Xeon).", "phonopy, phonon spectrum and thermal properties from given force constants (25 atoms): 10 s on 4 vCPUs (AMD EPYC).", "phonopy, phonon density of states from given force constants (25 atoms): 5 s on 4 vCPUs (AMD EPYC).", "Together these used 16 vCPU-hours."]}}